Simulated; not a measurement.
{"formula": "BaYAuTe3", "space_group": "Cmcm", "property": "effective masses", "method": {"name": "r²SCAN+rVV10 without spin–orbit coupling or phonons, as the bare bands' conductivity masses, averaged over each edge's carriers at 300 K", "program": "The DFT code and BoltzTraP2 26.3.1", "known_error": "In our tests against HSE06 with spin–orbit coupling, r²SCAN's mean masses were 8% off for the electrons of 12 semiconductors and 13% off for the holes of nine, which were mostly too light."}, "notes": ["A carrier's mass is the harmonic mean over directions.", "The distance to the next band is the least at one k-point, among the states within 0.1 eV of the edge.", "Spin–orbit coupling on its heavy atoms can change the masses markedly.", "Coordinates of k are in the reciprocal axes of the conventional cell.", "The remaining notes are on the crystal's structure and ground state.", "Without spin–orbit coupling, a narrow gap in r²SCAN+rVV10 of a compound of Sb, Te, Hg or Tl can be too wide as well as too narrow.", "With spin–orbit coupling a gap in r²SCAN+rVV10 is usually too narrow, so it needn't be nearer the real one than the gap without."], "values": {"electron_mass_mₑ": 0.72, "electron_masses_by_direction_mₑ": {"along a": 0.36, "along c": 1.3, "along b": 1.7}, "electron_density_of_states_mass_mₑ": 1.0, "effective_density_of_conduction_states_at_300_K_per_cm3": 2.6e+19, "conduction_bottom_at": "zone-boundary point k = (0, 1, 0)", "distance_to_the_next_conduction_band_eV": 0.09, "hole_mass_mₑ": 0.37, "hole_masses_by_direction_mₑ": {"along a": 0.18, "along c": 0.7, "along b": 0.87}, "hole_density_of_states_mass_mₑ": 0.45, "effective_density_of_valence_states_at_300_K_per_cm3": 7.5e+18, "valence_top_at": "Γ", "distance_to_the_next_valence_band_eV": 0.08}, "structure": {"cell": {"a": 4.456, "b": 14.927, "c": 11.406}, "sites": [["Ba", "4c", 0, 0.2424, 0.25], ["Y", "4a", 0, 0, 0], ["Au", "4c", 0, 0.5359, 0.25], ["Te", "4c", 0, 0.9213, 0.25], ["Te", "8f", 0, 0.3597, 0.5506]], "relaxed_in": "r²SCAN+rVV10", "starting_structure": "a calculated one from the Alexandria database"}, "ground_state": {"method": "r²SCAN+rVV10", "program": "dft", "energy_above_hull_meV_per_atom": 0, "magnetic_order": "none"}, "run_times": {"this_property": ["r²SCAN+rVV10 single point with band energies, 6 runs (12 atoms, 81 k-points): from 10 s (bands at 34 k-points) to 25 s (bands at 248 k-points) on 16 vCPUs (AMD EPYC), summing to 2.0 min.", "BoltzTraP2, band interpolation and Boltzmann transport (12 atoms, 5 bands, 609 irreducible k-points): 17 s on 4 vCPUs (AMD EPYC).", "Together these used 33 vCPU-minutes."]}}